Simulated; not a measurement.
{"formula": "ZrSi", "space_group": "Pnma", "property": "relaxed structure and ground state", "method": {"name": "RPBE", "program": "dft", "in_general": "The crystal is relaxed with density functional theory in a plane-wave PAW code, using RPBE, a GGA functional, with spin. DFT starts from a learned potential's guess (PET-MAD or PET-OMat) where that lies near the starting structure, and from the starting structure too where the guess goes far. A few collinear magnetic orders are tried wherever a moment survives, and the relaxation keeps the starting symmetry unless such an order lowers it. All this is at 0 K, for perfectly ordered crystals, without zero-point energy, spin–orbit coupling, a Hubbard U or long-range dispersion forces."}, "values": {"volume_Å3_per_atom": 18.05, "density_g_per_cm3": 5.49, "formation_energy_eV_per_atom": -0.914, "band_gap_eV": 0.0, "magnetic_order": "none"}, "structure": {"cell": {"a": 7.056, "b": 3.824, "c": 5.352}, "sites": [["Zr", "4c", 0.1757, 0.25, 0.1255], ["Si", "4c", 0.043, 0.25, 0.6383]], "relaxed_in": "RPBE", "starting_structure": "a calculated one from the Materials Project", "before_relaxation": {"space_group": "Pnma", "cell": {"a": 7.007, "b": 3.793, "c": 5.317}, "sites": [["Zr", "4c", 0.1752, 0.25, 0.1246], ["Si", "4c", 0.0427, 0.25, 0.6369]]}}, "notes_on_the_results": {"notes": ["Relaxed ZrSi: space group Pnma, 8 atoms in the primitive cell, 18.05 Å³ per atom, 5.49 g/cm³", "Neighbours: Zr has 7 Si at 2.76 to 2.95 Å and 6 Zr (2 at 3.41 and 4 at 3.45 Å). Si has 2 Si at 2.49 Å (100° apart) and 7 Zr at 2.76 to 2.95 Å.", "Formation energy: −0.914 eV per atom, from hcp Zr (space group P6_3/mmc) and Si (space group Fd-3m).", "Magnetism: no moments. No lower state came from starting with parallel spins.", "Band gap (RPBE): none, as the valence and conduction bands overlap, by at least 0.61 eV. The density of states at the Fermi level, averaged over about 0.1 eV, is 0.25 per eV per atom."]}, "run_times": {"this_calculation": ["RPBE single point, 5 runs (8 atoms): from 6 s (72 k-points, spin-polarised) to 11 s (630 k-points) on 4 vCPUs (Intel Xeon), summing to 41 s.", "RPBE relaxation (8 atoms, 280 k-points, 5 steps): 12 s on 4 vCPUs (Intel Xeon).", "RPBE single point with band energies, 3 runs (8 atoms, 320 k-points): from 7 s (bands at 20 k-points) to 16 s (bands at 275 k-points) on 4 vCPUs, summing to 32 s.", "RPBE single point with band energies (8 atoms, 320 k-points, bands at 853 k-points): 9 s on 16 vCPUs (AMD EPYC).", "Together these used 8.1 vCPU-minutes."]}}